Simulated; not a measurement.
{"formula": "Co2RhIr2", "space_group": "P-3m1", "property": "magnetocrystalline anisotropy and orbital moments", "method": {"name": "r²SCAN with spin–orbit coupling, in the projected form, by second variation, summed by tetrahedra", "program": "dft", "known_error": "On 20 ferromagnetic metals in our tests, given their measured structures and orders, it had the measured easy direction for 16 and the anisotropy constant within a factor of two for 10, but another order can reverse its sign. r²SCAN has no unique form for spins that can tilt. On 60 random magnets with small cells, in the DFT code but with smearing, older PAW data and coarser k-meshes, the spin–orbit part in its multicollinear form, which we trust less, differed from the projected form's by a median of 21%, and had the other sign for 6. In the projected form, second variation came within 10% of self-consistent runs for 56 of the 58 of those that had both."}, "notes": ["These values belong to the calculated collinear order, which may well not be the real one, and another order would have others.", "The anisotropy field is 2K/M, the magnetic hardness is √(K/μ₀M²), and the bound on the energy product is for a coercivity as large as that field.", "With so heavy an element, second variation can be a third off a self-consistent result.", "The anisotropy is for 0 K, and includes the dipolar energy. We haven't tested the orbital moments against measurements.", "The remaining notes are on the crystal's structure and ground state.", "r²SCAN puts the magnetic metals Cr, Fe and Co too low in energy beside many of their compounds, so one that has been made can seem unstable, most of all where that element is among its competing phases.", "r²SCAN can give a metal moments that are too large, or that the real one lacks, and can choose the wrong order."], "caution": "The crystal's structure or ground state is in some doubt; see the notes after the results.", "structure": {"cell": {"a": 2.662, "c": 10.546}, "sites": [["Co", "2d", "1/3", "2/3", 0.4109], ["Rh", "1a", 0, 0, 0], ["Ir", "2d", "1/3", "2/3", 0.7872]], "relaxed_in": "r²SCAN", "starting_structure": "a calculated one from the Alexandria database"}, "values": {"anisotropy_constant_MJ_per_m3": 8.67, "anisotropy_energy_meV_per_magnetic_atom": 1.8, "easy_axis": "c", "direction_is_clear_of_the_k_point_error": true, "anisotropy_field_T": 30, "magnetic_hardness_parameter": 4.48, "bound_on_the_energy_product_kJ_per_m3": 108, "spin_magnetisation_T": 0.74, "orbital_moments_μB": {"spins along c": {"Co": 0.11, "Rh": 0.006, "Ir": -0.003}, "spins along a": {"Co": 0.079, "Rh": -0.012, "Ir": 0.003}}}, "ground_state": {"method": "r²SCAN", "program": "dft", "energy_above_hull_meV_per_atom": 45, "magnetic_order": "ferromagnetic", "kind_of_order_is_decided_in_this_method": false}, "notes_on_the_results": {"notes": ["Spin–orbit coupling is added to the collinear state by second variation. In r²SCAN the spin moments within atomic spheres are Co 2.06, Rh −0.09, Ir 0.16 μB.", "The easy axis is c. Spins at right angles to it, along a, cost 1.75 meV per magnetic atom more, so K = 8.67 MJ/m³, to within about 0.29 from the k-points and how they are summed.", "In meV per magnetic atom, the energy along a less that along c is made of +1.72 from spin–orbit coupling in second variation with smearing, +0.08 from removing the smearing and −0.05 from the dipolar fields between the atoms (without a sample's shape). Half the change in each element's spin–orbit energy is Co −0.02, Rh +0.01, Ir +1.56. That splits what two elements cause together equally between them, and would add up to the first part if second order were exact.", "Orbital moments are means over a site's atoms, projected on orthogonalised (Löwdin) atomic orbitals, in second variation, and positive where parallel to the atom's spin.", "The dipolar part is summed over the spin density of the run without spin–orbit coupling. It leaves out each atom's field on itself, taking an atom to be all the points that lie nearest to it.", "In its projected form, r²SCAN sees the spin density only along the direction that is being tested, so a tilt of the spins away from that direction has no exchange field.", "The finest k-mesh has 21,168 points. The directions' energies are summed on it by tetrahedra, which have no smearing but converge more slowly with the k-mesh. The density, the spin and orbital moments and the elements' shares have a Gaussian smearing of 0.1 eV. The PAW data and the cutoff, of 627 eV, are the defaults of the DFT code.", "The remaining notes are on the crystal's structure and ground state.", "The magnetic order is undecided, since the lowest states are too close to rank with confidence."]}, "run_times": {"this_property": ["r²SCAN single point (5 atoms, 784 k-points, spin-polarised): 21 s on 4 vCPUs (Intel Xeon).", "NumPy and SciPy, dipolar sum over the spin density: 3 s on 4 vCPUs (Intel Xeon).", "r²SCAN single point with force-theorem magnetic anisotropy, continued from the converged state, 2 runs (5 atoms, 784 k-points, spin-polarised): 2.9 min (6,272-point k-mesh for the non-self-consistent bands) and 13 min (21,168-point k-mesh for the non-self-consistent bands) on 4 vCPUs (Intel Xeon).", "Together these used 65 vCPU-minutes."]}}